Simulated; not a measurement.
{"material": "amorphous SiO₂/largely crystalline HfO₂ with an oxide layer of 50% In and 50% Na", "family": "dipole layers between amorphous silica and largely crystalline hafnia", "design": {"dopant": "Na", "codopant": "In", "share": 50}, "added_cations_1e14_per_cm2": {"In": 3.63, "Na": 3.63}, "method": "Learned potentials made this structure. NEP89 quenched the two films, and PET-MAD relaxed them, and then, with every mass set to 25 u, melted the middle of the stack at 5000 K, held it at 3200 K for 4.5 ps, cooled it to 1400 K in 9 ps and then to 100 K, and relaxed it. r²SCAN at 500 eV (PAW, Γ point, dipole correction) then relaxed it for up to 12 steps, towards 0.12 eV/Å. Atoms tagged 0 stayed where the potentials put them, and those tagged 2 moved as one body. The undoped stacks' and crystalline oxides' values were calculated beforehand in the DFT code, with the same PAW files. A threshold shift is the vacuum step of a blank, which is the same stack with a layer of HfO₂, less this stack's.", "check_against_measurements": "This method missed its check: for six elements, differences between mean shifts were 0.32 V off, where 0.25 was allowed and predicting no change gives 0.44. That supports a large change's direction, and not its size. The other quantities are unchecked. No measured shift was compared for In. No measured shift was compared for Na.", "limits": "There is no silicon channel, gate metal or fixed charge, and the layer was put at the interface by hand. The potentials have no explicit long-range electrostatics. PET-MAD's energies favour large dipoles more than r²SCAN's do, so it probably exaggerates differences between layers. The slab's free faces can set its gap. The melt's height is fixed by an assumed volume for each oxide, which the added thickness mostly repeats.", "note": "This is one small glass. Its step scatters from glass to glass by 0.6 to 1.2 V, depending on the layer, so only the mean of many is a prediction. A state's shares are as the DFT code divides it among the atoms, and another division would give other shares.", "zero_of_the_shifts": "The blank only adds HfO₂ to HfO₂, which should shift nothing, yet its vacuum step lies 0.26 ± 0.05 V from that of the stack with no layer, for an unknown cause. So the zero of these shifts is unsure by about that much, and those from the blank were mostly more negative than the measured ones.", "threshold_shift_of_all_cells_V": {"mean": -0.918, "standard_error": 0.085, "cells": 128, "mean_from_the_stack_with_no_layer": -0.653}, "r2SCAN": {"vacuum_step_hafnia_less_silica_eV": -1.02, "slab_gap_eV": 3.562, "highest_filled_state_shares": {"O": 0.94, "Si": 0.01, "Hf": 0.03, "Na": 0.0, "In": 0.02}, "lowest_empty_state_shares": {"O": 0.55, "Si": 0.04, "Hf": 0.07, "Na": 0.05, "In": 0.3}, "threshold_shift_V": 0.104, "largest_force_left_eV_per_angstrom": 0.105, "dopants": {"In": {"effective_coordination_number": 4.86, "oxygen_bond_angstrom": 2.115, "share_of_its_oxygens_on_Si": 0.44, "share_of_its_oxygens_on_Hf": 0.56}, "Na": {"effective_coordination_number": 3.88, "oxygen_bond_angstrom": 2.405, "share_of_its_oxygens_on_Si": 0.71, "share_of_its_oxygens_on_Hf": 0.29}}, "Si_O_Si_bridges": 43, "oxygens_on_one_Si": 10, "O_O_bonds": 0}, "structure_from_the_learned_potentials": {"cell_angstrom": [10.5, 10.5, 29.0], "elements": "O O O O O O O O O O Si O O Si O Si O Si Si Si O O Si O Si Si O O O O O O O O O Si Si Si Si O O O O Si Si Si Si O O O O O O Si O Si Si Si O Si Si O O O Si O O O O O O O O O Hf O O Hf O O O O Hf Hf O Hf Hf O O O O O O O Hf Hf Hf O O O Hf O O O O Hf O O O O O Hf Hf O O O O Hf O O O Hf Hf O O Hf Hf O O O Hf O Hf O O Hf Hf O Hf O Hf O O O O O O Na In Na In Na O In O O In O O Na", "tags": "1111110101100110011011001100011111101000000011001010110101000101010000002122121222221111211211111221122111122212122222112121221122222111112122111111111111111111", "positions_angstrom": [[2.146, 5.013, 11.953], [6.155, 7.132, 13.545], [9.5, 9.879, 10.882], [1.318, 0.636, 10.233], [10.068, 4.977, 11.1], [8.656, 2.236, 14.811], [4.453, 9.65, 6.911], [0.169, 4.638, 13.61], [8.537, 1.467, 6.462], [8.707, 7.163, 10.678], [3.584, 4.407, 11.496], [7.376, 3.233, 5.149], [0.946, 4.693, 7.151], [5.189, 2.947, 13.876], [5.67, 0.214, 10.768], [6.876, 3.673, 9.073], [5.668, 2.308, 6.674], [4.959, 0.467, 12.225], [1.789, 2.227, 10.478], [7.638, 4.477, 6.19], [7.593, 4.695, 10.133], [6.986, 2.119, 9.586], [7.037, 1.801, 5.934], [3.736, 7.984, 8.97], [9.875, 1.225, 14.938], [10.486, 10.329, 9.67], [4.227, 7.091, 6.563], [0.634, 2.072, 6.742], [2.06, 8.692, 7.044], [0.779, 2.013, 14.601], [3.26, 2.946, 10.8], [4.181, 5.587, 10.511], [1.168, 4.99, 18.137], [0.811, 2.772, 11.67], [10.039, 8.152, 12.76], [10.15, 5.696, 7.175], [8.963, 8.482, 11.571], [1.544, 3.213, 7.48], [5.978, 0.838, 9.321], [6.539, 0.26, 5.557], [0.088, 8.867, 8.877], [5.784, 6.479, 8.54], [7.687, 3.846, 7.688], [4.573, 2.698, 7.8], [6.068, 8.233, 12.443], [4.78, 6.939, 9.778], [0.469, 8.68, 7.295], [9.09, 5.178, 6.05], [5.502, 7.783, 10.955], [5.279, 3.87, 8.715], [5.244, 9.564, 13.012], [10.352, 9.984, 6.519], [3.382, 0.733, 12.28], [10.481, 9.08, 14.011], [9.738, 0.863, 8.649], [0.656, 4.363, 12.136], [5.798, 6.813, 6.932], [8.955, 5.637, 10.165], [4.536, 1.378, 8.756], [9.944, 0.983, 7.049], [3.575, 8.362, 7.381], [7.557, 8.939, 12.198], [6.461, 5.6, 6.103], [4.093, 2.186, 14.796], [6.073, 9.755, 6.774], [5.819, 1.732, 12.897], [9.519, 5.755, 8.668], [6.605, 8.215, 6.622], [3.15, 3.108, 7.139], [6.627, 10.364, 8.19], [1.504, 2.949, 9.068], [10.481, 7.232, 6.778], [4.594, 1.244, 22.033], [10.264, 8.347, 15.444], [1.092, 7.965, 23.423], [1.089, 9.218, 21.84], [6.385, 5.157, 20.201], [6.34, 5.38, 22.323], [7.709, 4.863, 18.011], [1.094, 6.493, 22.035], [6.34, 4.005, 23.793], [8.088, 9.22, 21.84], [9.841, 5.382, 22.323], [4.593, 2.713, 23.425], [6.335, 10.486, 20.221], [1.1, 3.625, 19.619], [9.874, 1.0, 18.349], [4.525, 5.511, 18.282], [8.091, 6.496, 22.033], [9.648, 0.0, 13.837], [2.8, 5.141, 20.192], [1.095, 3.967, 21.843], [9.58, 4.948, 16.25], [2.968, 2.759, 19.313], [2.631, 6.392, 18.376], [1.277, 9.041, 19.803], [3.025, 2.197, 17.226], [2.843, 1.565, 23.85], [2.841, 4.006, 23.801], [2.606, 3.817, 16.247], [8.093, 3.726, 19.716], [9.837, 1.567, 23.85], [2.843, 6.817, 23.851], [6.067, 8.039, 19.563], [7.994, 10.383, 18.246], [6.434, 6.458, 18.33], [0.981, 10.093, 18.169], [6.341, 9.257, 23.798], [8.092, 1.248, 22.024], [4.592, 6.495, 22.031], [0.963, 2.293, 17.946], [9.839, 0.131, 22.324], [4.64, 3.931, 19.628], [6.34, 6.814, 23.85], [9.841, 6.816, 23.849], [4.598, 9.22, 21.838], [4.589, 3.968, 21.842], [2.841, 0.131, 22.323], [0.743, 7.444, 18.737], [9.794, 2.469, 19.845], [1.09, 1.243, 22.04], [4.534, 9.388, 19.717], [4.593, 7.964, 23.423], [9.842, 10.081, 20.108], [2.842, 9.258, 23.792], [8.091, 2.715, 23.419], [6.364, 1.247, 18.489], [6.207, 7.09, 16.558], [8.092, 3.972, 21.837], [6.346, 1.564, 23.848], [8.091, 7.965, 23.424], [9.84, 4.008, 23.794], [6.344, 0.128, 22.322], [9.768, 5.031, 20.09], [1.544, 9.53, 14.224], [1.425, 9.242, 16.4], [7.925, 9.065, 19.71], [8.361, 7.427, 18.679], [1.091, 2.716, 23.427], [2.812, 10.394, 20.246], [2.842, 5.378, 22.328], [9.836, 9.258, 23.795], [6.347, 2.625, 19.956], [3.104, 7.943, 19.585], [4.908, 10.385, 18.031], [4.98, 2.658, 17.805], [6.232, 3.762, 14.815], [5.098, 5.806, 14.922], [0.77, 4.061, 15.454], [7.925, 7.302, 15.028], [7.876, 3.655, 16.128], [4.854, 8.872, 16.144], [10.058, 0.491, 16.352], [9.778, 6.014, 18.118], [2.676, 7.754, 16.779], [4.523, 4.075, 12.813], [2.533, 0.957, 14.121], [2.665, 0.384, 16.209], [8.086, 2.347, 17.872], [8.044, 1.064, 12.477]]}, "structure_after_r2SCAN": {"cell_angstrom": [10.5, 10.5, 29.0], "elements": "O O O O O O O O O O Si O O Si O Si O Si Si Si O O Si O Si Si O O O O O O O O O Si Si Si Si O O O O Si Si Si Si O O O O O O Si O Si Si Si O Si Si O O O Si O O O O O O O O O Hf O O Hf O O O O Hf Hf O Hf Hf O O O O O O O Hf Hf Hf O O O Hf O O O O Hf O O O O O Hf Hf O O O O Hf O O O Hf Hf O O Hf Hf O O O Hf O Hf O O Hf Hf O Hf O Hf O O O O O O Na In Na In Na O In O O In O O Na", "tags": "1111110101100110011011001100011111101000000011001010110101000101010000002122121222221111211211111221122111122212122222112121221122222111112122111111111111111111", "positions_angstrom": [[2.032, 5.054, 11.773], [6.098, 7.1, 13.506], [9.36, 9.874, 10.797], [1.238, 0.63, 10.258], [9.94, 5.066, 11.161], [8.376, 2.078, 14.522], [4.453, 9.65, 6.911], [0.219, 4.634, 13.611], [8.537, 1.467, 6.462], [8.492, 7.2, 10.501], [3.474, 4.407, 11.428], [7.376, 3.233, 5.149], [0.946, 4.693, 7.151], [4.873, 2.838, 13.789], [5.625, 0.172, 10.739], [6.876, 3.673, 9.073], [5.668, 2.308, 6.674], [4.782, 0.376, 12.139], [1.719, 2.215, 10.483], [7.638, 4.477, 6.19], [7.552, 4.695, 10.128], [6.984, 2.114, 9.595], [7.037, 1.801, 5.934], [3.736, 7.984, 8.97], [9.58, 1.054, 14.754], [10.437, 10.316, 9.668], [4.227, 7.091, 6.563], [0.634, 2.072, 6.742], [2.06, 8.692, 7.044], [0.514, 1.828, 14.533], [3.196, 2.9, 10.82], [4.136, 5.551, 10.453], [0.702, 4.663, 17.922], [0.707, 2.804, 11.624], [9.887, 8.003, 12.552], [10.15, 5.696, 7.175], [8.797, 8.471, 11.437], [1.544, 3.213, 7.48], [5.978, 0.838, 9.321], [6.539, 0.26, 5.557], [0.088, 8.867, 8.877], [5.784, 6.479, 8.54], [7.687, 3.846, 7.688], [4.573, 2.698, 7.8], [5.983, 8.205, 12.413], [4.746, 6.909, 9.756], [0.469, 8.68, 7.295], [9.09, 5.178, 6.05], [5.436, 7.741, 10.94], [5.279, 3.87, 8.715], [5.1, 9.5, 12.963], [10.352, 9.984, 6.519], [3.196, 0.56, 12.132], [10.261, 8.906, 13.834], [9.738, 0.863, 8.649], [0.578, 4.396, 12.102], [5.798, 6.813, 6.932], [8.881, 5.667, 10.135], [4.536, 1.378, 8.756], [9.944, 0.983, 7.049], [3.575, 8.362, 7.381], [7.432, 8.956, 12.125], [6.461, 5.6, 6.103], [3.722, 2.058, 14.608], [6.073, 9.755, 6.774], [5.564, 1.675, 12.813], [9.519, 5.755, 8.668], [6.605, 8.215, 6.622], [3.15, 3.108, 7.139], [6.627, 10.364, 8.19], [1.504, 2.949, 9.068], [10.481, 7.232, 6.778], [4.138, 0.85, 21.816], [10.0, 8.146, 15.242], [0.636, 7.571, 23.206], [0.634, 8.825, 21.623], [5.945, 4.772, 19.996], [5.885, 4.987, 22.105], [7.331, 4.526, 17.84], [0.638, 6.1, 21.818], [5.884, 3.612, 23.576], [7.632, 8.827, 21.623], [9.386, 4.988, 22.106], [4.138, 2.32, 23.207], [5.879, 10.123, 20.008], [0.662, 3.284, 19.412], [9.448, 0.66, 18.133], [4.126, 5.165, 18.105], [7.636, 6.103, 21.816], [9.469, -0.16, 13.632], [2.34, 4.776, 19.958], [0.639, 3.574, 21.626], [9.179, 4.738, 16.026], [2.523, 2.388, 19.145], [2.237, 6.017, 18.122], [0.834, 8.688, 19.568], [2.615, 1.904, 17.069], [2.388, 1.172, 23.633], [2.386, 3.613, 23.584], [2.318, 3.628, 16.242], [7.663, 3.352, 19.52], [9.381, 1.174, 23.633], [2.388, 6.424, 23.634], [5.629, 7.68, 19.35], [7.562, 10.038, 18.037], [6.014, 6.098, 18.139], [0.583, 9.781, 17.937], [5.885, 8.864, 23.581], [7.636, 0.855, 21.807], [4.136, 6.102, 21.814], [0.522, 2.01, 17.718], [9.384, -0.263, 22.106], [4.215, 3.562, 19.43], [5.885, 6.421, 23.632], [9.386, 6.423, 23.632], [4.142, 8.826, 21.621], [4.133, 3.575, 21.625], [2.386, -0.262, 22.106], [0.354, 7.144, 18.392], [9.364, 2.105, 19.644], [0.635, 0.85, 21.823], [4.091, 9.009, 19.49], [4.138, 7.571, 23.205], [9.408, 9.7, 19.881], [2.386, 8.864, 23.574], [7.636, 2.321, 23.202], [5.934, 0.884, 18.292], [5.882, 6.758, 16.383], [7.636, 3.579, 21.62], [5.89, 1.17, 23.63], [7.635, 7.572, 23.207], [9.384, 3.615, 23.577], [5.888, -0.265, 22.105], [9.334, 4.679, 19.894], [1.33, 9.298, 14.053], [1.179, 8.911, 16.221], [7.478, 8.723, 19.502], [7.944, 7.088, 18.529], [0.636, 2.323, 23.21], [2.365, 10.012, 20.022], [2.387, 4.985, 22.11], [9.381, 8.865, 23.578], [5.928, 2.247, 19.771], [2.66, 7.57, 19.347], [4.505, 10.008, 17.812], [4.552, 2.315, 17.655], [5.896, 3.592, 14.779], [4.888, 5.671, 14.642], [0.469, 3.855, 15.446], [7.812, 6.885, 14.996], [7.558, 3.359, 15.972], [4.646, 8.594, 15.867], [9.577, 0.295, 16.156], [9.351, 5.708, 17.948], [2.403, 7.409, 16.55], [4.332, 4.083, 12.795], [2.252, 0.743, 13.953], [2.351, 0.105, 16.032], [7.657, 2.006, 17.675], [7.809, 1.007, 12.335]]}, "run_times": ["melt and quench of 2 cells with the learned potential PET-MAD, 64 runs (160 atoms): 1,886 to 6,805 s each on 4 vCPUs (AMD EPYC, Intel Xeon).", "r²SCAN relaxation, 128 runs (160 atoms): 115 to 591 s each on 16 vCPUs (AMD EPYC, Intel Xeon).", "HSE06 single point, 4 runs (160 atoms): 429 to 851 s each on 16 vCPUs (AMD EPYC, Intel Xeon)."]}